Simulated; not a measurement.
{"formula": "Cm4BCl5", "space_group": "C2/m", "property": "band gap", "method": {"name": "HSE06, without phonons or spin–orbit coupling", "program": "dft", "known_error": "In our tests HSE06 left no gap in two magnets that are measured to have one of about 1 eV or more."}, "notes": ["The calculation keeps the crystal's symmetry, so it could miss a gap that needs orbitals or charges to order, or atoms to pair.", "The remaining notes are on the crystal's structure and ground state.", "Nearly all the compounds of Cm from which the hull is built are copies of like elements' compounds, so a missing competing phase is likelier than usual.", "Without a U, r²SCAN+rVV10 can turn an insulating oxide or halide with moments into a metal."], "caution": "The crystal's structure or ground state is in some doubt; see the notes after the results.", "structure": {"cell": {"a": 17.339, "b": 3.884, "c": 7.907, "beta": 105.2}, "sites": [["Cm", "4i", 0.1508, 0, 0.0853], ["Cm", "4i", 0.5017, 0, 0.2216], ["B", "2a", 0, 0, 0], ["Cl", "2c", 0, 0, 0.5], ["Cl", "4i", 0.3294, 0, 0.1666], ["Cl", "4i", 0.3286, 0, 0.6515]], "relaxed_in": "r²SCAN+rVV10", "starting_structure": "a guess, made by putting other elements into another crystal's structure, with its cell estimated from like compounds, by learned potentials and a fit to DFT's volumes"}, "values": {"band_gap_eV": 0.0}, "ground_state": {"method": "r²SCAN+rVV10", "program": "dft", "energy_above_hull_meV_per_atom": 16, "band_gap_eV": 0.0, "band_gap_with_spin_orbit_eV": 0.0, "magnetic_order": "antiferromagnetic"}, "notes_on_the_results": {"notes": ["The bands touch, cross or nearly do, so any gap is under 0.05 eV.", "The band edges aren't followed once the gap has closed, so how far the bands overlap or have crossed is unknown.", "The remaining notes are on the crystal's structure and ground state.", "Spin–orbit coupling takes the ground state's density of states at the Fermi level from 0.11 to 0.08 per eV per atom.", "r²SCAN+rVV10 can choose the wrong magnetic order in a metal."]}, "run_times": {"this_property": ["HSE06 single point with band energies, 2 runs (20 atoms, 40 k-points, bands at 9 k-points, spin-polarised): 13 to 14 min each on 32 vCPUs (AMD EPYC).", "PBEsol+U single point, 3 runs (20 atoms, 5 k-points, spin-polarised): 44 to 51 s each on 4 vCPUs (Intel Xeon), summing to 2.4 min.", "PBEsol+U search for the lowest filling of the orbitals (20 atoms, 5 k-points, spin-polarised, light settings): 20 s on 4 vCPUs (Intel Xeon).", "Together these used 15 vCPU-hours."]}}